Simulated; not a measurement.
{"formula": "LaZn3", "space_group": "Cmcm", "property": "orbital make-up of the electronic states", "method": {"name": "r²SCAN, with Löwdin's projections of the states", "program": "our DFT code", "known_error": "In our tests on 61 crystals, our DFT code and VASP agreed within 0.05 eV on a centre and 1 point on a share nine times in ten, but another choice of orbitals often changes a share by 10 to 60% of itself, and typically moves a centre by 0.1 eV, or by 0.3 for an early metal's d and 0.7 for a metal's p."}, "notes": ["Our DFT code projects the states on free atoms' orbitals, made orthogonal by Löwdin's method, and our own script averages over energy, so counts and shares are approximate.", "A shell's centre is the mean energy of the middle 80% of its filled states, over all its element's atoms, and its marks are the means around their 10% and 90% points. Its count includes its share of the bonds, so a formally empty shell has one too.", "In our tests against measurement (in arXiv:1505.05245 and arXiv:2007.11150), r²SCAN put the d states of Zn and Cd 1.6 to 3.2 eV too high.", "Energies are from the Fermi level, and states are counted down to −12 eV, or −17 for La 5d and Zn 3d. A shell may have gaps between its marks, so its centre is a mean and needn't be a level. Weight in a distant band can pull a mark far out, and the centre too.", "Densities of states are of both spins, and are converged to about 5%, except beside narrow peaks and in dips. Those at the Fermi level are averaged over about 0.1 eV, so beside a steep edge they take in its tail.", "The d shell of La is wide enough to take in part of the neighbours' states, so its weight in the filled states and at the Fermi level can be too high.", "The f shell of La is empty in the free atom, so its count is mixed in from other states, and its weight in the filled states and at the Fermi level depends much on the projection."], "caution": "Some of these results are doubtful; see the notes after them.", "structure": {"cell": {"a": 4.643, "b": 10.471, "c": 6.609}, "sites": [["La", "4c", 0, 0.1008, 0.25], ["Zn", "4c", 0, 0.7972, 0.25], ["Zn", "8f", 0, 0.3812, 0.0614]], "relaxed_in": "r²SCAN", "starting_structure": "a calculated one from the Alexandria database"}, "values": {"filled_shells": {"La 5d": {"electrons_per_atom": 3.1, "centre_eV": -1.94, "lower_mark_eV": -5.7, "upper_mark_eV": -0.2}, "La 4f": {"electrons_per_atom": 0.2, "centre_eV": -1.2, "lower_mark_eV": -4.8, "upper_mark_eV": -0.1}, "Zn 3d": {"electrons_per_atom": 10.0, "centre_eV": -7.25, "lower_mark_eV": -7.7, "upper_mark_eV": -6.8}}, "states_at_the_fermi_level_per_eV_per_atom": 0.82, "mean_states_per_eV_per_atom_in_ranges_from_the_fermi_level": {"−1.5 to 0 eV": 0.55, "−0.3 to 0 eV": 0.76, "0 to 0.3 eV": 0.53, "0 to 1.5 eV": 0.42}, "shares_at_the_fermi_level_percent": {"La 5d": 49, "La 4f": 5, "Zn 3d": 1, "the rest": 46}, "states_at_the_fermi_level_per_eV_per_atom_of_its_element": {"La 5d": 1.59, "La 4f": 0.16, "Zn 3d": 0.012}}, "ground_state": {"method": "r²SCAN", "program": "our DFT code", "energy_above_hull_meV_per_atom": 21, "magnetic_order": "none"}, "notes_on_the_results": {"notes": ["Within 1.5 eV of the Fermi level the density of states, per eV and atom and averaged over about 0.1 eV, is highest (0.82) at −0.05 eV. It stays above half of that from −1.13 to +0.18 eV. Within 1.5 eV of the Fermi level it is lowest (0.21) at −1.45 eV.", "The rest of the states lies in shells that aren't named, such as most elements' outer s, or in no orbital, as between the atoms. At the Fermi level it is so large that the named shells are a poor description. Most metals' empty p shells aren't projected on, so their neighbours' counts and shares take in part of that weight.", "The remaining notes are on the crystal's structure and ground state.", "Learned potentials relaxed some other structures of this formula and put them higher, and DFT didn't calculate them, so one may still be lower."]}, "run_times": {"this_property": ["Our DFT code, r²SCAN single point with density of states (8 atoms, 486 k-points, 2,560-point k-mesh for the density of states): 27 s on 16 vCPUs (AMD EPYC)."]}}